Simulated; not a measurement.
{"formula": "Ca2Zn2P3", "space_group": "C2/m", "property": "Seebeck coefficient against doping and temperature", "of": {"carriers": "electrons"}, "method": {"name": "Boltzmann equation at a constant relaxation time, on r²SCAN's bands with spin–orbit coupling", "program": "The DFT code and BoltzTraP2 26.3.1", "known_error": "In our tests on 18 doped crystals with gaps under 1 eV in r²SCAN, it missed 76 measured coefficients by 24 μV/K in the median, and nine in ten by under 100. Our checks add no k-points between the lines that a note describes, so a value can occasionally be off by several times what they show, above all where many bands cross near an edge, as in a supercell."}, "notes": ["The undoped values hang on the gap, and the coefficient above all on the assumption that electrons and holes have the same relaxation time. At 300 K they hold only for a perfect crystal, since a real one's defects can outnumber so few carriers.", "Each mass is that of one parabolic band with as many electrons and the same conductivity or Seebeck coefficient. Those are of the electrons alone, and count the undoped crystal's own among them.", "The values without an axis are for grains of all orientations side by side. In so low a symmetry the axes are the conductivity's principal ones, which are found anew at each doping and temperature.", "While one sign of carrier conducts, the coefficient depends on how the relaxation time changes with energy, and not on its length. The second set of values has scattering in proportion to the density of states, which in doped crystals missed measurements by more, nearly always falling short, and sometimes had the wrong sign.", "The highest power factor is sought among the dopings of 10¹⁷ to 10²¹ per cm³ that give the coefficient the carriers' own sign, and leave the Fermi level within 0.5 eV of the gap.", "Doping only moves the Fermi level in the static crystal's bands, which is crude at 10²¹ per cm³. Phonon drag and polarons are left out, and whether the crystal can be so doped or so heated isn't calculated."], "caution": "Some of these results are doubtful; see the notes after them.", "values": {"net_doping_per_cm3": [1e+18, 1e+19, 1e+20, 1e+21], "seebeck_coefficient_microvolt_per_K": {"300 K": [-512, -315, -131, -12], "600 K": [-489, -385, -192, -33], "900 K": [-45, -327, -228, -60]}, "seebeck_coefficient_with_scattering_by_density_of_states_microvolt_per_K": {"300 K": [-479, -283, -107, 6], "600 K": [-437, -354, -163, 3], "900 K": [34, -271, -194, -11]}, "seebeck_coefficient_by_axis_microvolt_per_K": {"best conducting": {"300 K": [-513, -316, -132, -11], "600 K": [-487, -387, -193, -28], "900 K": [-33, -323, -227, -50]}, "second": {"300 K": [-506, -308, -122, -19], "600 K": [-506, -379, -186, -55], "900 K": [-25, -340, -231, -91]}, "third": {"300 K": [-528, -331, -143, 2], "600 K": [-462, -394, -197, -20], "900 K": [-223, -329, -230, -50]}}, "conductivity_over_relaxation_time_1e18_per_ohm_m_s": {"300 K": [0.057, 0.57, 5.5, 33], "600 K": [0.06, 0.52, 5.0, 31], "900 K": [0.32, 0.55, 4.5, 29]}, "conductivity_over_relaxation_time_by_axis_1e18_per_ohm_m_s": {"best conducting": {"300 K": [0.12, 1.2, 12, 72], "600 K": [0.13, 1.1, 11, 67], "900 K": [0.69, 1.2, 9.5, 60]}, "second": {"300 K": [0.04, 0.4, 3.7, 21], "600 K": [0.038, 0.34, 3.2, 21], "900 K": [0.2, 0.35, 2.8, 21]}, "third": {"300 K": [0.012, 0.12, 1.2, 6.2], "600 K": [0.014, 0.12, 1.2, 6.2], "900 K": [0.067, 0.13, 1.1, 6.0]}}, "undoped_seebeck_coefficient_microvolt_per_K": {"300 K": 62, "600 K": 23, "900 K": 21}, "undoped_seebeck_coefficient_with_scattering_by_density_of_states_microvolt_per_K": {"300 K": 209, "600 K": 112, "900 K": 94}, "undoped_seebeck_coefficient_by_axis_microvolt_per_K": {"best conducting": {"300 K": 88, "600 K": 35, "900 K": 33}, "second": {"300 K": 150, "600 K": 77, "900 K": 50}, "third": {"300 K": -378, "600 K": -257, "900 K": -203}}, "undoped_conductivity_over_relaxation_time_1e18_per_ohm_m_s": {"300 K": 3.9e-05, "600 K": 0.03, "900 K": 0.32}, "undoped_conductivity_over_relaxation_time_by_axis_1e18_per_ohm_m_s": {"best conducting": {"300 K": 8.4e-05, "600 K": 0.064, "900 K": 0.69}, "second": {"300 K": 2.4e-05, "600 K": 0.019, "900 K": 0.2}, "third": {"300 K": 9.6e-06, "600 K": 0.0065, "900 K": 0.063}}, "undoped_carriers_of_each_sign_per_cm3": {"300 K": 320000000000000.0, "600 K": 2.7e+17, "900 K": 3.2e+18}, "fermi_level_above_the_conduction_band_bottom_eV": {"300 K": [-0.09, -0.03, 0.05, 0.31], "600 K": [-0.23, -0.11, 0.02, 0.3], "900 K": [-0.3, -0.21, -0.03, 0.28]}, "conductivity_mass_in_electron_masses": {"300 K": [0.49, 0.5, 0.51, 0.85], "600 K": [0.54, 0.54, 0.56, 0.9], "900 K": [0.61, 0.61, 0.63, 0.98]}, "seebeck_mass_in_electron_masses": {"300 K": [1.2, 1.2, 1.1, 0.39], "600 K": [1.0, 1.0, 0.96, 0.56], "900 K": [0.92, 0.91, 0.89, 0.68]}, "highest_power_factor_over_relaxation_time_1e10_W_per_m_K2_s": {"300 K": 9.6, "600 K": 19, "900 K": 25}, "doping_at_that_power_factor_per_cm3": {"300 K": 7e+19, "600 K": 1e+20, "900 K": 2e+20}, "seebeck_coefficient_at_that_power_factor_microvolt_per_K": {"300 K": -153, "600 K": -170, "900 K": -178}, "gap_of_these_bands_eV": 0.59}, "structure": {"cell": {"a": 15.193, "b": 4.037, "c": 11.211, "beta": 126.17}, "sites": [["Ca", "4i", 0.1105, 0, 0.4558], ["Ca", "4i", 0.2314, 0, 0.8328], ["Zn", "4i", 0.0904, 0, 0.1544], ["Zn", "4i", 0.4582, 0, 0.1863], ["P", "4i", 0.1159, 0, 0.9626], ["P", "4i", 0.3464, 0, 0.6977], ["P", "4i", 0.4259, 0, 0.3814]], "relaxed_in": "r²SCAN", "starting_structure": "a calculated one, made by putting other elements into a structure from the Materials Project or the Crystallography Open Database and relaxing it with the learned potential PET-OMat"}, "ground_state": {"method": "r²SCAN", "program": "dft", "energy_above_hull_meV_per_atom": 14, "magnetic_order": "none"}, "notes_on_the_results": {"notes": ["The undoped crystal's own electrons and holes change the coefficient by 10 μV/K or more up to 10¹⁸ per cm³ at 600 K and up to 10¹⁹ at 900 K, and the second set's often at heavier doping and lower temperature too. Those values hang on the gap, and on giving electrons and holes the same relaxation time. r²SCAN usually makes a gap too narrow. HSE06 gives these bands a gap of 0.98 eV.", "The bands have a gap of 0.59 eV, against a gap of 0.60 eV without spin–orbit coupling.", "Within 0.3 eV of their bottom, the conduction bands have minima at a point near k = (0.71, 0, −0.14) (2 valleys) and at the zone-boundary point k = (1, 0, 0) (one valley, 0.26 eV higher). Here k is in the reciprocal axes of the conventional cell. Valleys with a barrier of under 15 meV between them count as one. Where two bands cross, the interpolation can make the crossing look like a valley.", "The sums count the calculated bands' states within 1.2 eV of the band edges, with BoltzTraP2's limit on the Fermi function's argument (fd._FD_XMAX) set to 60. For the second set, our script finds the mean squared velocity at each energy in bins of 0.005 meV, on up to eight randomly shifted k-meshes.", "BoltzTraP2 interpolated the bands from 672 k-points that symmetry leaves distinct, and misses further points near the edges by about 1 meV. The crystal's lattice planes lie up to 9.1 Å apart, so each k-point near a band edge was put on a line of 12 across the zone, at right angles to those planes. As a check, the sums were repeated with lines of half as many, and with a Fourier series that is smoother from one line to the next, each time with other random shifts. That changes the given tables of Seebeck coefficients and conductivities by 2% or less, with a coefficient's size taken as at least 86 μV/K and at most 500.", "The remaining notes are on the crystal's structure and ground state.", "At its size, the gap in r²SCAN is typically 20 to 40% too narrow, by our tests, and can be under half the real one."]}, "run_times": {"this_property": ["r²SCAN+SOC single point with band energies, 3 runs (14 atoms, 81 k-points): from 30 s (bands at 43 k-points) to 51 s (bands at 233 k-points) on 16 vCPUs (AMD EPYC), summing to 2.0 min.", "r²SCAN+SOC single point with band energies, 2 runs (14 atoms, 81 k-points): 3.0 min (bands at 161 k-points) and 3.4 min (bands at 162 k-points) on 16 vCPUs (Intel Xeon).", "BoltzTraP2, band interpolation and Boltzmann transport, 3 runs (14 atoms, 8 bands): from 8 s (672 irreducible k-points) to 9 s (534 irreducible k-points) on 4 vCPUs (AMD EPYC), summing to 25 s.", "BoltzTraP2, band interpolation and search for valleys (14 atoms, 8 bands, 355 irreducible k-points): 3 s on 4 vCPUs (Intel Xeon).", "Together these used 2.3 vCPU-hours."]}}